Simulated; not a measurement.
{"formula": "TlRa2LaCu2O7", "space_group": "Pmm2", "property": "band gap", "method": {"name": "HSE06, without phonons or spin–orbit coupling, but for the values that name the coupling", "program": "dft", "known_error": "In our tests on nine magnetic oxides of copper, HSE06's gap was always wider than the measured one, by 1.4 eV on average."}, "notes": ["Whether the gap is direct is judged in the zone of the magnetic cell, which is twice as large as the crystal's primitive cell and folds its bands.", "That is with the moments along c, and is only an estimate, since a magnet's band edges may be other states in the two methods.", "The remaining notes are on the crystal's structure and ground state.", "Nearly all the compounds of Ra from which the hull is built are copies of like elements' compounds, so a missing competing phase is likelier than usual.", "r²SCAN can choose the wrong magnetic order, or give one to a crystal that really has none."], "caution": "The crystal's structure or ground state is in some doubt; see the notes after the results.", "structure": {"cell": {"a": 3.928, "b": 13.079, "c": 3.96}, "sites": [["Tl", "1a", 0, 0, 0], ["Ra", "2h", 0.5, 0.2034, 0.4374], ["La", "1d", 0.5, 0.5, 0.4383], ["Cu", "2g", 0, 0.3683, 0.9377], ["O", "1c", 0.5, 0, 0.3103], ["O", "2g", 0, 0.1596, 0.9206], ["O", "2g", 0, 0.3798, 0.4377], ["O", "2h", 0.5, 0.3805, 0.9389]], "relaxed_in": "r²SCAN", "starting_structure": "a guess, made by putting other elements into another crystal's structure, with its cell estimated from like compounds, by learned potentials and a fit to DFT's volumes"}, "values": {"band_gap_eV": 2.26, "gap_type": "indirect, but nearly direct", "least_direct_gap_eV": 2.27, "band_gap_with_spin_orbit_eV": 2.25, "sizes_of_the_largest_moments_within_atomic_spheres_μB": {"Cu": 0.66}}, "ground_state": {"method": "r²SCAN", "program": "dft", "energy_above_hull_meV_per_atom": 0, "band_gap_eV": 0.34, "band_gap_with_spin_orbit_eV": 0.33, "magnetic_order": "antiferromagnetic"}, "notes_on_the_results": {"notes": ["The gap with spin–orbit coupling is HSE06's, less the 0.01 eV that the coupling takes from the gap in r²SCAN on this structure.", "The coupling changes the ground state's gap by at most a third, and on average narrows its direct gaps by under a third of the least one, so the bands are taken not to be inverted by it.", "The remaining notes are on the crystal's structure and ground state.", "The ground state's band edges weren't searched for again with spin–orbit coupling, so its gap with that may be too wide."]}, "run_times": {"this_property": ["HSE06 single point with band energies (26 atoms, 16 k-points, bands at 2 k-points, spin-polarised): 77 s on 32 vCPUs (Intel Xeon)."]}}